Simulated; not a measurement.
{"formula": "Ag2Zr(SeO3)2F2", "space_group": "Cmce", "property": "surface energy and band edges", "of": {"face": "(1 3 1)", "terminations": ["SeO2, with ZrF at 0.22 Å beneath it as cut", "F, with F at 0.43 Å beneath it as cut"]}, "method": {"name": "r²SCAN on a slab", "program": "dft"}, "notes": ["The cut breaks 4.8 Ag–O (2.35 to 2.51 Å), 2.4 Zr–F (2.18 to 2.20 Å) and 2.4 Zr–O (2.14 to 2.15 Å) bonds per nm², besides 1.2 Ag–O (2.80 Å) contacts, for the two new faces together.", "The slab's two sides differ, so its energy and stress are their means, and any pair of numbers is in the order of the terminations.", "The slab is bare and stoichiometric. A learned potential (PET-OMat) chose its cut.", "The remaining notes are on the crystal's structure and ground state.", "r²SCAN puts Cu's and Ag's filled d levels too high, so such a compound's gap is typically 0.8 to 1.5 eV too narrow, and can close."], "caution": "Some of these results are doubtful; see the notes after them.", "structure": {"cell": {"a": 7.404, "b": 31.432, "c": 6.29}, "sites": [["Ag", "8d", 0.2204, 0, 0], ["Ag", "8e", 0.25, 0.2328, 0.25], ["Zr", "8e", 0.25, 0.1193, 0.25], ["Se", "8f", 0, 0.0756, 0.6623], ["Se", "8f", 0, 0.182, 0.8721], ["O", "8f", 0, 0.0243, 0.7364], ["O", "8f", 0, 0.2353, 0.9161], ["O", "16g", 0.183, 0.0741, 0.491], ["O", "16g", 0.1823, 0.1685, 0.0259], ["F", "8f", 0, 0.0933, 0.1215], ["F", "8f", 0, 0.1453, 0.3869]], "relaxed_in": "r²SCAN", "starting_structure": "a measured one from the Crystallography Open Database", "slab": {"atoms": 260, "thickness_A": 21.8, "surface_cell": {"a": 9.72, "b": 17.33, "gamma": 85.9}}}, "values": {"mean_surface_energy_J_per_m2": null, "ionisation_energy_eV": null, "electron_affinity_eV": null}, "ground_state": {"method": "r²SCAN", "program": "dft", "energy_above_hull_meV_per_atom": 0, "magnetic_order": "none"}, "notes_on_the_results": {"notes": ["As cut, the slab has an electric field inside, from a polar cut or from charge that passes between its sides, and it wasn't relaxed. Another termination of this face needn't have one. Such a field tilts a slab's levels, and makes its energy depend on its thickness. So its figures are unreliable, and none is given as a value."], "on_the_method": {"known_error": "None applies, since it gives no value."}}, "run_times": {"this_property": ["The learned potential PET-OMat, first guess at the structure, which DFT may not use (52 atoms): 18 s on 4 vCPUs (AMD EPYC).", "The learned potential PET-OMat, screening and relaxations of candidate slabs, 6 runs: from 10 s (at most 128 atoms) to 25 min (at most 200 atoms, 8 faces) on 16 vCPUs (AMD EPYC), summing to 59 min.", "r²SCAN relaxation in a fixed cell, 6 runs (cell with vacuum): from 16 s (52 atoms, 9 k-points, 7 steps) to 6.5 min (156 atoms, 6 k-points, 8 steps) on 16 vCPUs, summing to 19 min.", "r²SCAN single point, 22 runs: from 17 s (52 atoms, 36 k-points) to 31 min (156 atoms, 32 k-points, cell with vacuum) on 16 vCPUs, summing to 2.0 h.", "r²SCAN single point (52 atoms, 4 k-points, cell with vacuum): 50 s on 4 vCPUs (Intel Xeon).", "r²SCAN single point, 2 runs (260 atoms, 24 k-points, cell with vacuum): 39 to 43 min each on 32 vCPUs (Intel Xeon).", "r²SCAN single point with band energies, 3 runs (cell with vacuum): from 59 s (104 atoms, 12 k-points, bands at 16 k-points) to 18 min (260 atoms, 6 k-points, bands at 14 k-points) on 16 vCPUs, summing to 30 min.", "r²SCAN single point with band energies (52 atoms, 12 k-points, bands at 1 k-point): 43 s on 4 vCPUs (Intel Xeon).", "HSE06 single point (52 atoms, 12 k-points): 47 s on 32 vCPUs (Intel Xeon).", "HSE06 single point, 3 runs (cell with vacuum): from 96 s (52 atoms, 4 k-points) to 12 min (156 atoms, 2 k-points) on 16 vCPUs (Intel Xeon), summing to 25 min.", "Together these used 111 vCPU-hours.", "These runs were for 7 cuts of its faces together."]}}